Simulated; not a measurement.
{"fragment": "O", "formula": "O", "covered_by": "CH2CHCH2*, 2 in the cell, or 1.8 a nm²", "face": "Ir(211)", "about": "Part of a network of reactions for the thermal atomic layer deposition of Ir on itself. The slab was cut from the crystal at rev-vdW-DF2's lattice (a = 3.859 Å), and is 8.5 Å thick, with its lowest 50% of atoms held. It has (111) terraces three atoms wide, between (100) steps. In rev-vdW-DF2's tests of this slab with Cl, CO and an adatom, a finer k-mesh than the energies' moved an energy of adsorption by up to 0.008 eV (0.4%), a wider cell (where the site was the same) by 0.009 eV (0.5%), and more held layers by 0.02 eV (1.2%), where the percentages are of those energies' mean size.", "method": "Plane-wave PAW DFT in our DFT code. rev-vdW-DF2 made the structures and vibrations, from starts that learned potentials proposed, and r²SCAN+rVV10, optB88-vdW and RPBE are single points on those structures. optB88-vdW is close kin to rev-vdW-DF2, so their agreement shows little. RPBE has no dispersion, so it binds large fragments too weakly, to the slab and to each other. A star marks what is adsorbed. Energies are electronic, with no zero-point energy unless they say so. PET-MAD ran with D3 dispersion. The slab is Ir72, with its lowest 36 atoms held, in a cell of 1.09 nm² by 25 Å, with a dipole correction. Its k-mesh is 2×2 shifted for structures and 3×3 shifted for energies, which are extrapolated from a Gaussian smearing of 0.2 eV. Each energy had a search for lower electronic states. rev-vdW-DF2's also tested for a magnet, and the other methods have spin only where it found one. In a bond or a structure the slab's atoms are marked (s) and the layer's (l), and z is from the slab's highest atom under the layer alone. Atoms count as bonded within 1.22 times the sum of their covalent radii plus 0.1 Å, and hollows of different stacking aren't told apart. Wavenumbers are with the slab held still, so by the reduced mass the stretch of a bond to one of its atoms is too low, by up to about half where that atom is much the lighter. The layer is held still too, so the stretch of a heavy atom's bond to one of its light atoms can be several times too low. The layer's copies are spectators, and whatever the equation names is added to them. Every structure has that same count, which stay whole on the slab but are arranged anew, and its energy is taken against the layer alone, as its own search arranged it, which needn't be the lowest way. What is added can squeeze the spectators into the rest of a small cell, which can cost more than on a wide face at this coverage. Only a metal atom that is added, bare or in a complex, may bond to spectators, and not if one of its ligands is their like. Any other bond to one counts as another species, and so as another step. Whether such a layer would form, or last at a process's temperature, isn't tested here.", "the_layer_alone_in_rev-vdW-DF2": {"copies_by_their_bonds": {"C to 1 Ir (×2); C to 2 Ir": 2}}, "known_errors": ["Against 9 binding energies of H, O and small molecules on Ru, Rh and Ir, derived from measurements, the mean absolute error was 0.33 eV (29% of the mean size) in rev-vdW-DF2, 0.49 (43%) in r²SCAN+rVV10, 0.33 (29%) in optB88-vdW and 0.29 (25%) in RPBE. In rev-vdW-DF2, all of them were too strong. RPBE's error is mostly that of NH₃ and two alkanes, which it binds too weakly or not at all. In rev-vdW-DF2, 7 differences between them of over 0.2 eV (0.61 on average) were 25% off, and 100% had the right sign. So rev-vdW-DF2 missed our pass mark (0.2 eV and 25%, with differences under 50% off and 85% right in sign). Trends between faces are barely tested. No measured case had a halogen, a precursor or a large ligand, or was on Mo or a compound.", "That check is of clean faces. Among spectators only two values were checked, water's binding among O on Ru and CO's barrier to burning among O on Rh (with 0.44 of a layer, against the measured 0.5), and the mean absolute error was 0.18 eV (20% of the mean size) in rev-vdW-DF2, 0.33 (37%) in r²SCAN+rVV10, 0.18 (21%) in optB88-vdW and 0.27 (30%) in RPBE. These are too few for a pass.", "A lower arrangement may exist. A fragment that is no step's reactant has seldom had such a start.", "Of 161 random states and tops on covered faces, a search twice as long from another seed found one lower by over 0.1 eV for 29 (18%), by 1.12 eV at most, and only a higher one for 25. It found one for 1 of the 2 that had none.", "In 14 random cases with no spin in the narrower cells, VASP's r²SCAN+rVV10 gave the saddles' heights over their two ends within 0.008 eV of this program's on average (1.0% of their mean size), and 0.04 eV at worst."], "search": "The learned potential PET-MAD relaxed 68 starts, and then 32 changes to the lowest. Some were set aside, as a spectator broke up (6 starts); it bonded to a spectator (2 starts). Another learned potential relaxed the lowest again. DFT relaxed 5 of the proposed structures.", "reaction": "H2O(g) → O* + H2(g)", "its_energy_eV": {"covered": {"rev-vdW-DF2": -0.1, "r²SCAN+rVV10": -0.07, "optB88-vdW": -0.17, "RPBE": 0.21, "range": "0.38 eV, 276% of their mean size (0.10 eV without RPBE)", "signs": "differ, but only by RPBE's"}, "clean": {"rev-vdW-DF2": -0.2, "r²SCAN+rVV10": -0.23, "optB88-vdW": -0.26, "RPBE": 0.08}}, "rise_from_the_clean_face_eV": {"rev-vdW-DF2": 0.1, "r²SCAN+rVV10": 0.16, "optB88-vdW": 0.09, "RPBE": 0.14, "range": "0.07 eV, 57% of their mean size (0.07 eV without RPBE)", "signs": "agree"}, "in_rev-vdW-DF2": {"bonded": "O to 2 Ir", "bonded_on_the_clean_face": "O to 2 Ir", "bonds_to_the_slab_Å": {"O1–Ir(s)": [1.93, 1.93]}, "bader_charge_e": -0.77, "work_function_eV": {"the_layer_alone": 4.35, "with_it": 4.62}, "wavenumbers_cm-1": "158 389 568", "to_the_nearest_spectators_Å": ["O1–H(l) 3.22", "O1–H(l) 3.44"], "structure_Å": "O1 0.00 0.00 1.38; Ir(s) -1.17 0.70 0.02; Ir(s) 0.93 -1.00 0.03; H(l) -2.30 1.94 2.55; H(l) 2.74 -1.75 2.51"}, "run_times": ["a search for a fragment's layers with the learned potential PET-MAD (136 atoms): 4,141 s on 16 vCPUs (AMD EPYC).", "anneals by molecular dynamics, and relaxations with a learned potential, and not DFT (88 atoms): 62 s on one shared H100.", "relaxations with a learned potential, and not DFT, 2 runs (88 to 89 atoms): 1 to 2 s each on one shared H100.", "rev-vdW-DF2 relaxation of a slab in our DFT code, 9 runs (88 to 89 atoms): 135 to 387 s each on 16 vCPUs (AMD EPYC, Intel Xeon).", "rev-vdW-DF2 single point on a slab in our DFT code, with a search for lower electronic states, 4 runs (88 to 89 atoms): 65 to 674 s each on 16 vCPUs (AMD EPYC, Intel Xeon).", "a search for a fragment's poses with the learned potential PET-MAD (73 atoms): 37 s on 16 vCPUs (AMD EPYC).", "a search for a fragment's poses among spectators with the learned potential PET-MAD (89 atoms): 374 s on 16 vCPUs (Intel Xeon).", "r²SCAN+rVV10 single point on a slab in our DFT code, with a search for lower electronic states, 2 runs (88 to 89 atoms): 243 to 481 s each on 16 vCPUs (AMD EPYC, Intel Xeon).", "optB88-vdW single point on a slab in our DFT code, with a search for lower electronic states, 2 runs (88 to 89 atoms): 123 to 222 s each on 16 vCPUs (Intel Xeon).", "RPBE single point on a slab in our DFT code, with a search for lower electronic states, 2 runs (88 to 89 atoms): 40 to 68 s each on 16 vCPUs (AMD EPYC, Intel Xeon).", "rev-vdW-DF2 force constants of an adsorbate by finite differences in our DFT code (89 atoms): 266 s on 16 vCPUs (Intel Xeon)."]}